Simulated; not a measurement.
{"what": "The passage of one Rh atom through graphene with a trivacancy.", "series": ["Metals through graphene with a trivacancy (the metal changes)", "Rh through openings in graphene (the opening changes)"], "method": "Plane-wave PAW DFT in our DFT code, with a smooth cutoff about 450 eV, Gaussian smearing of 0.05 eV, a dipole correction and a search for lower electronic states at each minimum and top. Structures, and every value that names no other method, are from r²SCAN+rVV10 on a shifted 2×2 k-mesh, at its own lattice constant. The values of HSE06+rVV10, rev-vdW-DF2, RPBE are single points at those structures, and not their own minima or saddles. HSE06's rVV10 has our DFT code's own fitted damping. RPBE has no dispersion. Each value under energies includes the change that r²SCAN+rVV10 gave on a shifted 4×4 k-mesh. The periodic cell is neutral, with one guest, and the sheet free-standing, with no substrate, metal film or field. Energies are static, with no zero-point or thermal terms, and with collinear spin and no spin–orbit coupling.", "search": "The learned potential PET-MAD-S 1.6 proposed the structures: it dropped the atom on up to ten spots of each face (or of one, where they're alike) and put it at 16 random places in the sheet, all within 2.9 Å of the defect's middle. The minima and tops given here were then relaxed in r²SCAN+rVV10, with every atom free and the cell fixed, the tops by a climbing elastic band. The atom was also dropped into the widest channel in r²SCAN+rVV10 itself. The path is the lowest over all those hops, which may be joined through copies by symmetry. Hops that looked far lower than the highest weren't climbed. No path was tried on which the atom stays behind in place of one of the sheet's, so a lower route may exist. The landings and the path were chosen on the coarser k-mesh. In choosing the deepest minimum, one more within 0.15 eV of the lowest was also compared on the finer one.", "lab_check": "The barriers are unchecked, as we found no measured one for a metal's passage through a known opening. Against related measurements, mostly on supported sheets or bulk crystals, r²SCAN+rVV10 missed two of our marks. Taking a top under the free atom's energy plus 0.3 eV as passable, it gave 4 of 5 reported outcomes (3 of them inferred with DFT's help), but not the only one that was blocked, Au at bilayer silica. For K on graphene it gave a binding 46% (0.46 eV) stronger, and a height just over 7% lower, than those on graphite, against marks of 25% and 7%. It met our marks on 6 bond lengths in graphene's holes (1.2% off on average; 4 are EXAFS fits of N-doped carbon powders) and on adatoms' sites and magnetism (5 of 6 right, but not Co's site).", "known_errors": "The search can miss a lower path or minimum. A second one, with other random starts and twice the effort, moved 5 of 58 random cases' barriers by over 0.1 eV: one down by 0.4 eV (53%), and four up by 8 to 14%. Another learned potential led DFT to a barrier over 0.1 eV lower in 2 of 27 (by 4 to 5%), and to such a deeper minimum in 1 of 28 (by 7% of its binding). Cells about twice as large moved 10 barriers by 0.05 eV on average (1.5% of their mean, but 45% of the smallest), and their binding energies by up to 7%, though the cases that depend most on the k-mesh weren't among them. In 4 cases VASP, on the same structures, differed by up to 0.02 eV in the barrier (at most 8%) and up to 0.13 eV in the binding energy (29% of that one).", "definitions": "A minimum counts if the guest has pulled none of the sheet's atoms from its place and lies within 3.7 Å of the defect's axis, or else only where no other was found. A landing is the lowest such one that an atom dropped from that side relaxed into, which can lie within the sheet, or at which the proposed paths stopped at over 0.5 Å from the middle on that side, if the way from there has the same top. A barrier is the path's top over that landing, so it leaves out the energy to get away again afterwards. The binding energy is the free atom's and the empty sheet's, less that of the deepest minimum that counts, which needn't lie on the path. A height is over the sheet's middle plane, as that lies about the atom. The solid metal is fcc Rh.", "empty_sheet": {"cell": "C69", "unstrained_lattice_constant_A": 2.455, "faces_are_alike": true, "widest_straight_channel_radius_to_the_nuclei_A": 1.91, "buckling_A": 0.0, "cell_moment_muB": {"r²SCAN+rVV10": 1.0, "HSE06+rVV10": 1.0, "rev-vdW-DF2": 1.0, "RPBE": 1.0}, "about_the_moments": "On the finer k-mesh r²SCAN+rVV10 gives the cell 0.5 μB, so these moments, and the splitting of any levels, come partly from the coarser one.", "work_function_of_the_upper_face_eV": 4.8, "about": "This is the lowest form that was found from starts near the plain cut. One whose atoms have hopped to other sites could be lower.", "largest_move_as_the_opening_relaxed_A": 0.47}, "free_atom_moment_muB": {"r²SCAN+rVV10": 3.0, "HSE06+rVV10": 3.0, "rev-vdW-DF2": 3.0, "RPBE": 3.0}, "outcome": "There is no barrier to give, as no path gave a reliable top.", "energies": {"binding_energy_eV": {"r²SCAN+rVV10": 7.48, "HSE06+rVV10": 7.09, "rev-vdW-DF2": 7.69, "RPBE": 6.33}, "deepest_minimum_over_the_solid_metal_eV": {"r²SCAN+rVV10": -1.7}, "deepest_minimum_over_an_adatom_on_the_perfect_sheet_eV": {"r²SCAN+rVV10": -6.09, "HSE06+rVV10": -5.82, "rev-vdW-DF2": -5.92, "RPBE": -5.43}}, "agreement": {"binding_energy": "The 4 functionals span 1.36 eV (18% of r²SCAN+rVV10's value), and agree on the sign."}, "landing_from_above": {"height_A": 0.19, "nearest_neighbours_A": {"C": [2.0, 2.05, 2.05]}, "guest_hirshfeld_moment_muB": 0.3, "guest_bader_charge_e": 0.63, "sheet_bonds_opened": ["C–C from 1.81 to 2.51 Å", "C–C from 1.84 to 2.51 Å"], "largest_move_of_a_sheet_atom_A": 0.6, "cell_moment_muB": {"r²SCAN+rVV10": 1.0, "HSE06+rVV10": 1.0, "rev-vdW-DF2": 1.0, "RPBE": 1.0}, "work_function_of_the_upper_face_eV": 4.68}, "path": {"about": "From above to below, in r²SCAN+rVV10, without the finer mesh. Energies count from the landing from above, and the images' include the smearing's entropy.", "steps": [{"minimum_eV": 0.0, "height_A": 0.19, "nearest_neighbours_A": {"C": [2.0, 2.05, 2.05]}}, {"hop": "its band gave no reliable top"}, {"minimum_eV": 0.0, "height_A": -0.19, "nearest_neighbours_A": {"C": [2.0, 2.05, 2.05]}}], "crosses_this_far_from_the_axis_A": 0.4}, "structures": {"about": "Cartesian positions in Å, from r²SCAN+rVV10, of the guest and of 24 of the sheet's atoms about its way.", "cell": [[14.728, 0.0, 0.0], [-7.364, 12.755, 0.0], [0.0, 0.0, 14.0]], "empty": ["C -1.23 2.19 0.00", "C 0.00 1.60 0.00", "C -1.24 3.63 0.00", "C 2.44 -4.03 0.00", "C 1.39 -1.63 0.00", "C 2.46 -2.60 0.00", "C 2.37 -0.11 0.00", "C 3.69 -0.62 0.00", "C 1.23 2.19 0.00", "C 2.40 1.37 0.00", "C 0.00 4.33 0.00", "C 1.24 3.63 0.00", "C 3.74 -2.02 0.00", "C 3.64 2.16 0.00", "C -3.69 -0.61 0.00", "C -2.44 -4.03 0.00", "C -3.74 -2.02 0.00", "C -2.46 -2.60 0.00", "C -2.38 -0.10 0.00", "C -3.65 2.17 0.00", "C -2.40 1.37 0.00", "C 0.00 -3.87 0.00", "C -1.38 -1.64 0.00", "C 0.00 -2.23 0.00"], "landing_from_above": ["Rh 0.00 -0.39 0.17", "C -1.21 2.31 0.00", "C 0.00 1.60 0.01", "C -1.22 3.72 -0.01", "C 2.44 -4.12 -0.06", "C 1.17 -2.05 -0.13", "C 2.41 -2.69 -0.08", "C 2.33 0.16 0.10", "C 3.57 -0.54 0.06", "C 1.20 2.31 0.01", "C 2.42 1.56 0.05", "C 0.00 4.43 -0.02", "C 1.22 3.72 0.00", "C 3.64 -1.97 0.00", "C 3.66 2.26 0.04", "C -3.57 -0.54 0.06", "C -2.44 -4.12 -0.05", "C -3.64 -1.97 0.01", "C -2.41 -2.69 -0.07", "C -2.33 0.16 0.10", "C -3.66 2.26 0.03", "C -2.42 1.56 0.04", "C 0.00 -4.21 -0.06", "C -1.17 -2.05 -0.13", "C 0.00 -2.82 -0.14"]}, "run_times": ["relaxation with r²SCAN+rVV10 in our DFT code (2 atoms): 4 s on 8 vCPUs (AMD EPYC).", "starting structures, relaxed by the learned potential PET-MAD-S 1.6 (69 atoms): 50 s on 4 vCPUs (AMD EPYC).", "r²SCAN+rVV10 relaxations in our DFT code, with searches for lower electronic states, 24 runs (69 to 70 atoms): 84 to 512 s each on 16 vCPUs (AMD EPYC).", "a search for resting places and paths, by the learned potential PET-MAD-S 1.6 (70 atoms): 232 s on 8 vCPUs (AMD EPYC).", "r²SCAN+rVV10 climbing elastic band in our DFT code, with a search for lower electronic states at its top, 2 runs (70 atoms): 3,392 to 3,708 s each on 16 vCPUs (AMD EPYC).", "single points in our DFT code, with searches for lower electronic states, by r²SCAN+rVV10, rev-vdW-DF2, RPBE, 4 runs (1 to 70 atoms): 60 to 448 s each on 16 vCPUs (AMD EPYC, Intel Xeon).", "HSE06+rVV10 single point in our DFT code, started from r²SCAN+rVV10's, with searches for lower electronic states, 3 runs (1 to 70 atoms): 14 to 32 s each on one H200.", "r²SCAN+rVV10 relaxation of the solid metal in our DFT code (1 atoms): 10 s on 8 vCPUs (AMD EPYC)."]}